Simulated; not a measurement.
{"formula": "CuGaTeSe", "space_group": "I2_12_12_1", "property": "Seebeck coefficient against doping and temperature", "of": {"carriers": "electrons"}, "method": {"name": "Boltzmann equation at a constant relaxation time, on HSE06's bands with spin–orbit coupling, as our own script fitted them to its levels and r²SCAN's", "program": "The DFT code and BoltzTraP2 26.3.1", "known_error": "In our tests on 16 doped crystals with gaps under 1 eV in r²SCAN, it missed 66 measured coefficients by 20 μV/K in the median, and nine in ten by under 70."}, "notes": ["BoltzTraP2 interpolated the bands from 200 k-points that symmetry leaves distinct, and misses further points near the edges by about 1 meV.", "Each mass is that of one parabolic band with as many electrons and the same conductivity or Seebeck coefficient.", "The values without an axis are for grains of all orientations side by side.", "While one sign of carrier conducts, the coefficient depends on how the relaxation time changes with energy, and not on its length. The second set of values has scattering in proportion to the density of states, which in doped crystals missed measurements by more, nearly always falling short, and sometimes had the wrong sign.", "Doping only moves the Fermi level in the static crystal's bands, which is crude at 10²¹ per cm³. Phonon drag and polarons are left out, and whether the crystal can be so doped or so heated isn't calculated.", "The remaining notes are on the crystal's structure and ground state.", "r²SCAN+rVV10 puts Cu's and Ag's filled d levels too high, so such a compound's gap is typically 0.6 to 1.1 eV too narrow, and can close.", "With spin–orbit coupling a gap in r²SCAN+rVV10 is usually too narrow, so it needn't be nearer the real one than the gap without."], "caution": "Some of these results are doubtful; see the notes after them.", "values": {"net_doping_per_cm3": [1e+18, 1e+19, 1e+20, 1e+21], "seebeck_coefficient_microvolt_per_K": {"300 K": [-223, -78, -50, null], "600 K": [-322, -154, -93, null], "900 K": [-408, -232, -135, null]}, "seebeck_coefficient_with_scattering_by_density_of_states_microvolt_per_K": {"300 K": [-170, -36, 14, null], "600 K": [-252, -80, 20, null], "900 K": [-310, -125, 3, null]}, "seebeck_coefficient_by_axis_microvolt_per_K": {"a": {"300 K": [-222, -77, -50, null], "600 K": [-321, -154, -94, null], "900 K": [-408, -232, -137, null]}, "b": {"300 K": [-224, -78, -53, null], "600 K": [-323, -156, -98, null], "900 K": [-412, -236, -142, null]}, "c": {"300 K": [-222, -77, -48, null], "600 K": [-320, -153, -88, null], "900 K": [-404, -227, -125, null]}}, "conductivity_over_relaxation_time_1e18_per_ohm_m_s": {"300 K": [0.22, 1.9, 12, null], "600 K": [0.19, 1.7, 11, null], "900 K": [0.16, 1.5, 10, null]}, "conductivity_over_relaxation_time_by_axis_1e18_per_ohm_m_s": {"a": {"300 K": [0.23, 1.9, 12, null], "600 K": [0.2, 1.8, 11, null], "900 K": [0.17, 1.5, 11, null]}, "b": {"300 K": [0.21, 1.8, 12, null], "600 K": [0.18, 1.7, 11, null], "900 K": [0.16, 1.4, 10, null]}, "c": {"300 K": [0.22, 1.9, 11, null], "600 K": [0.19, 1.7, 11, null], "900 K": [0.16, 1.5, 9.9, null]}}, "undoped_seebeck_coefficient_microvolt_per_K": {"600 K": -557, "900 K": -362}, "undoped_seebeck_coefficient_with_scattering_by_density_of_states_microvolt_per_K": {"600 K": -906, "900 K": -606}, "undoped_seebeck_coefficient_by_axis_microvolt_per_K": {"a": {"600 K": -554, "900 K": -362}, "b": {"600 K": -545, "900 K": -354}, "c": {"600 K": -572, "900 K": -370}}, "undoped_conductivity_over_relaxation_time_1e18_per_ohm_m_s": {"600 K": 6.8e-05, "900 K": 0.0045}, "undoped_conductivity_over_relaxation_time_by_axis_1e18_per_ohm_m_s": {"a": {"600 K": 7e-05, "900 K": 0.0047}, "b": {"600 K": 6.5e-05, "900 K": 0.0044}, "c": {"600 K": 6.8e-05, "900 K": 0.0045}}, "undoped_carriers_of_each_sign_per_cm3": {"600 K": 280000000000000.0, "900 K": 2.2e+16}, "fermi_level_above_the_conduction_band_bottom_eV": {"300 K": [0.01, 0.13, 0.38, null], "600 K": [-0.06, 0.1, 0.35, null], "900 K": [-0.15, 0.05, 0.31, null]}, "conductivity_mass_in_electron_masses": {"300 K": [0.13, 0.15, 0.24, null], "600 K": [0.15, 0.16, 0.25, null], "900 K": [0.18, 0.19, 0.27, null]}, "seebeck_mass_in_electron_masses": {"300 K": [0.12, 0.12, 0.36, null], "600 K": [0.13, 0.15, 0.36, null], "900 K": [0.17, 0.19, 0.38, null]}, "highest_power_factor_over_relaxation_time_1e10_W_per_m_K2_s": {"300 K": 3.3, "600 K": 12, "900 K": 25}, "doping_at_that_power_factor_per_cm3": {"300 K": 3e+20, "600 K": 3e+20, "900 K": 3e+20}, "seebeck_coefficient_at_that_power_factor_microvolt_per_K": {"300 K": -37, "600 K": -70, "900 K": -97}, "with_a_coefficient_of_at_least_100_microvolt_per_K": {"highest_power_factor_over_relaxation_time_1e10_W_per_m_K2_s": {"300 K": 1.3, "600 K": 7.6, "900 K": 25}, "doping_at_that_power_factor_per_cm3": {"300 K": 3e+18, "600 K": 6e+19, "900 K": 3e+20}, "seebeck_coefficient_at_that_power_factor_microvolt_per_K": {"300 K": -139, "600 K": -100, "900 K": -101}}, "gap_of_these_bands_eV": 1.09}, "structure": {"cell": {"a": 5.789, "b": 5.816, "c": 11.484}, "sites": [["Cu", "4c", 0, 0.25, 0.1121], ["Ga", "4c", 0, 0.25, 0.6184], ["Te", "4a", 0.7656, 0, 0.25], ["Se", "4b", 0.25, 0.0001, 0]], "relaxed_in": "r²SCAN+rVV10", "starting_structure": "a calculated one from the Materials Project"}, "ground_state": {"method": "r²SCAN+rVV10", "program": "dft", "energy_above_hull_meV_per_atom": 24, "magnetic_order": "none"}, "notes_on_the_results": {"notes": ["The bands are r²SCAN's, corrected by a fit to HSE06's own levels at 37 k-points. Near the edges the fit misses a point that is left out of it by about 5 meV, on average.", "The bands have a gap of 1.09 eV, against a gap of 0.46 eV in r²SCAN with spin–orbit coupling.", "Within 0.3 eV of their bottom, the conduction bands have minima at Γ (one valley).", "The undoped values hang on the gap, and the coefficient above all on the assumption that electrons and holes have the same relaxation time. At 600 and 900 K they hold only for a perfect crystal, since a real one's defects can outnumber so few carriers. At 600 K the coefficient can be tens of μV/K off, since the sums count no state over 18 kT from the Fermi level. At 300 K the gap is too wide for the sums to give them.", "A null Seebeck coefficient at one doping is where the Fermi level would lie over 0.5 eV beyond the gap, which wasn't calculated.", "The highest power factor is sought among the dopings of 10¹⁷ to 10²¹ per cm³ that give the coefficient the carriers' own sign, and leave the Fermi level within 0.5 eV of the gap. At 300, 600 and 900 K it is still rising at one of those limits. At 300, 600 and 900 K its coefficient is under 100 μV/K in size, so the carriers' own conduction of heat would leave a poor thermoelectric."]}, "run_times": {"this_property": ["r²SCAN single point, 2 runs (8 atoms): 10 s (48 k-points) and 18 s (200 k-points) on 4 vCPUs (AMD EPYC).", "r²SCAN single point with band energies, 2 runs (8 atoms, 128 k-points): 15 s (bands at 4 k-points) and 35 s (bands at 115 k-points) on 4 vCPUs (AMD EPYC).", "r²SCAN+SOC single point with band energies, 6 runs (8 atoms, 96 k-points): from 13 s (bands at 6 k-points) to 47 s (bands at 107 k-points) on 16 vCPUs (AMD EPYC), summing to 2.5 min.", "Gaussian-process model of a hybrid's correction to the bands, 3 runs: 1 s each on 4 vCPUs (AMD EPYC), summing to 3 s.", "HSE06+SOC single point with band energies, 2 runs (8 atoms, 16 k-points, light settings): 2.0 min (bands at 18 k-points) and 2.1 min (bands at 13 k-points) on 16 vCPUs (AMD EPYC).", "BoltzTraP2, band interpolation and Boltzmann transport (8 atoms, 10 bands, 200 irreducible k-points): 12 s on 4 vCPUs (AMD EPYC).", "BoltzTraP2, band interpolation and search for valleys (8 atoms, 10 bands, 200 irreducible k-points): 9 s on 4 vCPUs (AMD EPYC).", "Together these used 1.9 vCPU-hours."]}}